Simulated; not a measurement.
{"formula": "BaAl2Te4", "space_group": "Cccm", "property": "spin–orbit splittings at the band edges", "method": {"name": "r²SCAN with spin–orbit coupling", "program": "dft", "known_error": "In our tests on 11 semiconductors with no atom heavier than tellurium, r²SCAN's split-off energies were typically 5% under the measured ones (in Carrier and Wei, arXiv:cond-mat/0403409), while its gaps are usually too narrow, and its spin splittings have had only one test against measurement (Sakano et al., arXiv:1205.3005)."}, "notes": ["The bands, and so the gap, were made self-consistent with spin–orbit coupling, with no atom moved.", "The crystal has an inversion, which with time reversal keeps every level twofold, so no band's spins are split.", "Coordinates of k are in the reciprocal axes of the conventional cell.", "The remaining notes are on the crystal's structure and ground state.", "The gap in r²SCAN+rVV10 is typically 20 to 30% too narrow, by our tests.", "With spin–orbit coupling a gap in r²SCAN+rVV10 is usually too narrow, so it needn't be nearer the real one than the gap without."], "structure": {"cell": {"a": 6.72, "b": 12.098, "c": 12.134}, "sites": [["Ba", "4a", 0, 0, 0.25], ["Al", "8l", 0.0006, 0.255, 0], ["Te", "8k", 0.25, 0.25, 0.1672], ["Te", "8l", 0.2432, 0.9173, 0]], "relaxed_in": "r²SCAN+rVV10", "starting_structure": "a calculated one from the Alexandria database"}, "values": {"r²SCAN_gap_without_the_coupling_eV": 2.0, "r²SCAN_gap_with_the_coupling_eV": 1.75, "valence_top_at": "Γ", "conduction_bottom_at": "zone-boundary point k = (0, 1, 0)", "valence_spin_splitting_meV": 0, "valence_spin_splitting_coefficient_α_eV_Å": 0, "conduction_spin_splitting_meV": 0, "conduction_spin_splitting_coefficient_α_eV_Å": 0}, "ground_state": {"method": "r²SCAN+rVV10", "program": "dft", "energy_above_hull_meV_per_atom": 0, "magnetic_order": "none"}, "notes_on_the_results": {"notes": ["Without the coupling, neither edge is a threefold level that lies clear of the other bands, so no split-off energy is given."]}, "run_times": {"this_property": ["r²SCAN single point, 2 runs (14 atoms): 11 s (24 k-points) and 20 s (108 k-points) on 4 vCPUs (AMD EPYC).", "r²SCAN single point with band energies (14 atoms, 24 k-points, bands at 42 k-points): 10 s on 16 vCPUs (AMD EPYC).", "r²SCAN single point with band energies (14 atoms, 24 k-points, bands at 13 k-points): 15 s on 4 vCPUs (AMD EPYC).", "r²SCAN+SOC single point with band energies (14 atoms, 24 k-points, with a search for the band edges over many further k-points): 25 s on 16 vCPUs (AMD EPYC).", "Together these used 12 vCPU-minutes."]}}